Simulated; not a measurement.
{"material": "amorphous Ga₀.₉Al₀.₁O₁.₅ on Si", "family": "amorphous insulators on silicon, germanium and other cubic channels", "design": {"channel": "Si", "host": "Ga", "guest": "Al", "share": 0.1, "nitrogen": 0}, "what": "one periodic stack of amorphous Ga₀.₉Al₀.₁O₁.₅ and Si(001), with two interfaces", "formula": "Al5Ga49O97Si88", "method": "A stack is periodic, with two abrupt interfaces on Si(001), and has no native oxide, interlayer, hydrogen or fixed charge. The insulator has just enough extra anions to take the electrons of the faces' cut bonds. The insulator was melted and quenched between the faces by the learned potential PET-MAD, with every mass set to 25 u, under restraints that keep the channel whole, its back bonds free of anions, the anions apart and the film unpolarised. Then r²SCAN relaxed it for up to about eight steps at one k-point, with the channel's inner planes held, and lined up the two sides by the potentials at their atoms. The insulator's edges are medians over 6 cells of the glass alone, which PET-MAD quenched and r²SCAN relaxed. They are from PBE0 with 1/ε∞ of exact exchange, in one snapshot of PET-MAD's zero-point and 300 K vibrations. The channel's edges are HSE06's at r²SCAN's lattice, with the valence edge raised as spin–orbit coupling raises r²SCAN's. The code is our DFT code, but for the channel's lattice and spin–orbit shift and the glass's ε∞, which are VASP's.", "check_against_measurements": {"summary": "This method failed its check, against internal photoemission from one group on 12 channels and photoemission from seven groups on silicon. Between channels, a change in the insulator's conduction edge over the channel's valence edge was 0.68 eV off (root mean square), where 0.5 was allowed and predicting no change gives 0.70. A change of insulator was 0.69 eV off for electrons, against 0.64, and 0.87 for holes, against 0.92. Without silica, both were about twice as far off as predicting no change. Against internal photoemission, the conduction edges of insulators other than silica lay 0.5 eV too low on silicon, on average, and 0.5 eV too high on germanium. Barriers for holes were 0.7 eV too high on average, and Al₂O₃'s and HfO₂'s on silicon 0.9 to 2.3 eV too high. Nine of the alloy channels weren't compared, SiGe among them. The channel's gap, which the barrier for electrons subtracts, is unchecked, as are the density, the permittivity and the bonds.", "properties": {}}, "caveats": ["The potential feels no long-range field, and it sets where the ions near the interface end up, and so the interface's dipole. Melting eight pairs again in r²SCAN moved their mean barriers by up to 0.7 eV, and the standard errors leave that out.", "A stack has a gap if r²SCAN gives it over 0.3 eV at its one k-point. The others are averaged in, and the mean is unsound if they are the majority.", "By our own rule, a cell is partly crystallised if its cations' strongest Bragg peak is over half a perfect crystal's. Glassy ones have 0.15 to 0.4 of it, and some lie between.", "The hybrid's gaps of these glasses can miss those of real films by about 2 eV either way. Silica's is 9.9 eV against a measured 8.9 (Afanas'ev and Stesmans, 2000)."], "this_stack": {"electron_barrier_ev": null, "hole_barrier_ev": null, "r2scan_gap_at_one_k_point_ev": 0.014}, "mean_of_all_stacks": {"electron_barrier_ev": null, "hole_barrier_ev": null, "percent_with_a_gap": 0.0}, "partly_crystallised": false, "strongest_bragg_peak_of_the_cations": 0.289, "mean_atom_of_the_channel_faces": {"bonds_to_insulator_anions": 2.0, "bonds_to_insulator_cations": 0.0, "bonds_along_the_face": 0.0, "share_with_under_four_bonds": 0.0}, "largest_force_left_ev_angstrom": 0.292, "quench_ps": 13.8, "structure_from_learned_potential": {"lattice_angstrom": [[10.88, 0.0, 0.0], [0.0, 10.88, 0.0], [0.0, 0.0, 32.022]], "sites_fractional": [["Si", 0.0352, 0.0264, 0.4367], ["Si", 0.2424, 0.2325, 0.4245], ["Si", 0.0157, 0.5323, 0.4286], ["Si", 0.2429, 0.721, 0.429], ["Si", 0.5117, 0.0278, 0.4215], ["Si", 0.7304, 0.2257, 0.4255], ["Si", 0.5291, 0.5301, 0.427], ["Si", 0.7323, 0.7425, 0.4228], ["Si", 0.1228, 0.3794, 0.3868], ["Si", 0.3726, 0.129, 0.3779], ["Si", 0.1332, 0.8773, 0.3897], ["Si", 0.3783, 0.6213, 0.3825], ["Si", 0.6282, 0.377, 0.3848], ["Si", 0.8832, 0.1192, 0.3876], ["Si", 0.6194, 0.8784, 0.3814], ["Si", 0.8772, 0.6322, 0.3826], ["Si", 0.9996, 0.2513, 0.3427], ["Si", 0.2482, 0.9959, 0.3404], ["Si", 0.0056, 0.7578, 0.3421], ["Si", 0.2494, 0.4968, 0.341], ["Si", 0.5026, 0.2566, 0.3396], ["Si", 0.7544, 0.0011, 0.3414], ["Si", 0.4975, 0.7507, 0.3395], ["Si", 0.7532, 0.5013, 0.341], ["Si", 0.125, 0.125, 0.2973], ["Si", 0.375, 0.375, 0.2973], ["Si", 0.125, 0.625, 0.2973], ["Si", 0.375, 0.875, 0.2973], ["Si", 0.625, 0.125, 0.2973], ["Si", 0.875, 0.375, 0.2973], ["Si", 0.625, 0.625, 0.2973], ["Si", 0.875, 0.875, 0.2973], ["Si", 0.0, 0.0, 0.2548], ["Si", 0.25, 0.25, 0.2548], ["Si", 0.0, 0.5, 0.2548], ["Si", 0.25, 0.75, 0.2548], ["Si", 0.5, 0.0, 0.2548], ["Si", 0.75, 0.25, 0.2548], ["Si", 0.5, 0.5, 0.2548], ["Si", 0.75, 0.75, 0.2548], ["Si", 0.125, 0.375, 0.2123], ["Si", 0.375, 0.125, 0.2123], ["Si", 0.125, 0.875, 0.2123], ["Si", 0.375, 0.625, 0.2123], ["Si", 0.625, 0.375, 0.2123], ["Si", 0.875, 0.125, 0.2123], ["Si", 0.625, 0.875, 0.2123], ["Si", 0.875, 0.625, 0.2123], ["Si", 0.0, 0.25, 0.1699], ["Si", 0.25, 0.0, 0.1699], ["Si", 0.0, 0.75, 0.1699], ["Si", 0.25, 0.5, 0.1699], ["Si", 0.5, 0.25, 0.1699], ["Si", 0.75, 0.0, 0.1699], ["Si", 0.5, 0.75, 0.1699], ["Si", 0.75, 0.5, 0.1699], ["Si", 0.125, 0.125, 0.1274], ["Si", 0.375, 0.375, 0.1274], ["Si", 0.125, 0.625, 0.1274], ["Si", 0.375, 0.875, 0.1274], ["Si", 0.625, 0.125, 0.1274], ["Si", 0.875, 0.375, 0.1274], ["Si", 0.625, 0.625, 0.1274], ["Si", 0.875, 0.875, 0.1274], ["Si", 0.9988, 0.0007, 0.0842], ["Si", 0.2518, 0.2499, 0.084], ["Si", 0.0001, 0.497, 0.0843], ["Si", 0.2541, 0.7496, 0.0835], ["Si", 0.4991, 0.9954, 0.0849], ["Si", 0.7573, 0.2469, 0.0854], ["Si", 0.4946, 0.5019, 0.085], ["Si", 0.7555, 0.7457, 0.085], ["Si", 0.1289, 0.378, 0.0408], ["Si", 0.3729, 0.1183, 0.042], ["Si", 0.1237, 0.8744, 0.0428], ["Si", 0.3761, 0.6237, 0.0382], ["Si", 0.625, 0.3722, 0.048], ["Si", 0.8786, 0.1255, 0.039], ["Si", 0.6276, 0.8681, 0.0441], ["Si", 0.8752, 0.6178, 0.0407], ["Si", 0.0311, 0.2317, 0.9975], ["Si", 0.2297, 0.0118, 0.9984], ["Si", 0.0137, 0.7361, 0.0002], ["Si", 0.2223, 0.5263, 0.9955], ["Si", 0.5227, 0.2308, 0.0062], ["Si", 0.7238, 0.0166, 0.0019], ["Si", 0.5362, 0.7195, 0.9991], ["Si", 0.7308, 0.4979, 0.0016], ["O", 0.4793, 0.3064, 0.9655], ["O", 0.6143, 0.7338, 0.5212], ["Ga", 0.8603, 0.6475, 0.6034], ["O", 0.7299, 0.7604, 0.9107], ["Ga", 0.9768, 0.406, 0.9053], ["O", 0.3154, 0.3714, 0.6874], ["O", 0.3629, 0.7319, 0.5595], ["Ga", 0.3027, 0.888, 0.5667], ["O", 0.8288, 0.5035, 0.6389], ["O", 0.9905, 0.7169, 0.6339], ["O", 0.6142, 0.2177, 0.8985], ["O", 0.0238, 0.0984, 0.5767], ["Ga", 0.4917, 0.08, 0.5109], ["O", 0.4396, 0.1761, 0.6279], ["O", 0.8084, 0.8048, 0.6819], ["O", 0.1059, 0.0588, 0.888], ["O", 0.201, 0.1805, 0.6308], ["O", 0.921, 0.6262, 0.5526], ["Ga", 0.342, 0.6824, 0.7465], ["O", 0.0314, 0.8847, 0.7267], ["Ga", 0.754, 0.9729, 0.6747], ["Ga", 0.8462, 0.5589, 0.7953], ["O", 0.3864, 0.9135, 0.6228], ["O", 0.8466, 0.9143, 0.5513], ["O", 0.3103, 0.1613, 0.9075], ["O", 0.0684, 0.4837, 0.6663], ["Ga", 0.8411, 0.2639, 0.8233], ["Ga", 0.1437, 0.2093, 0.9121], ["O", 0.6871, 0.6452, 0.6008], ["Ga", 0.4017, 0.4317, 0.7909], ["O", 0.1172, 0.632, 0.9873], ["Ga", 0.4595, 0.4618, 0.6889], ["O", 0.9502, 0.1958, 0.7851], ["O", 0.911, 0.0019, 0.6528], ["O", 0.6771, 0.0233, 0.6209], ["O", 0.1912, 0.6107, 0.7375], ["O", 0.4196, 0.722, 0.7958], ["Al", 0.8521, 0.8672, 0.9242], ["O", 0.37, 0.8233, 0.7151], ["Ga", 0.7167, 0.3421, 0.9163], ["Ga", 0.033, 0.8013, 0.7766], ["O", 0.133, 0.3649, 0.8848], ["O", 0.7822, 0.21, 0.5595], ["O", 0.3312, 0.2724, 0.4618], ["Ga", 0.6297, 0.5903, 0.5464], ["O", 0.0454, 0.1554, 0.7106], ["Ga", 0.9885, 0.9691, 0.8578], ["O", 0.2746, 0.9469, 0.9561], ["O", 0.7751, 0.2759, 0.4706], ["Ga", 0.6572, 0.5244, 0.6402], ["O", 0.5341, 0.0275, 0.7727], ["O", 0.4326, 0.5332, 0.7401], ["O", 0.7099, 0.5672, 0.7474], ["Ga", 0.3143, 0.1707, 0.5852], ["Al", 0.9956, 0.2822, 0.7414], ["O", 0.263, 0.4961, 0.5078], ["Ga", 0.7178, 0.3888, 0.7357], ["O", 0.1382, 0.1355, 0.4413], ["O", 0.3201, 0.7433, 0.4716], ["Ga", 0.4573, 0.174, 0.7538], ["Ga", 0.1816, 0.4619, 0.7076], ["Ga", 0.0516, 0.6666, 0.8656], ["O", 0.4936, 0.7876, 0.9574], ["O", 0.6328, 0.6061, 0.9871], ["O", 0.4713, 0.5283, 0.5549], ["Ga", 0.9442, 0.2448, 0.5746], ["O", 0.1249, 0.6315, 0.4388], ["O", 0.1357, 0.1269, 0.9833], ["O", 0.9502, 0.4956, 0.4718], ["O", 0.6644, 0.4942, 0.8968], ["O", 0.6211, 0.125, 0.4356], ["O", 0.4034, 0.4079, 0.8868], ["Ga", 0.3189, 0.2035, 0.6708], ["O", 0.6367, 0.0034, 0.5274], ["Ga", 0.0482, 0.1049, 0.6438], ["Ga", 0.7765, 0.6201, 0.8851], ["O", 0.1412, 0.8735, 0.5599], ["Ga", 0.7471, 0.044, 0.5694], ["Ga", 0.1237, 0.6148, 0.6311], ["Ga", 0.9898, 0.8564, 0.6698], ["Ga", 0.2826, 0.8524, 0.6636], ["Al", 0.9288, 0.396, 0.6609], ["O", 0.2924, 0.8848, 0.86], ["O", 0.4754, 0.6845, 0.8761], ["O", 0.636, 0.6326, 0.4365], ["Al", 0.2537, 0.4756, 0.896], ["O", 0.6281, 0.7859, 0.7553], ["O", 0.8007, 0.027, 0.733], ["O", 0.378, 0.2717, 0.7885], ["O", 0.6239, 0.1266, 0.9923], ["O", 0.7976, 0.3952, 0.7909], ["O", 0.7902, 0.8189, 0.4614], ["O", 0.9959, 0.5372, 0.8251], ["Ga", 0.2692, 0.9871, 0.9012], ["O", 0.9342, 0.569, 0.9024], ["O", 0.9917, 0.953, 0.801], ["O", 0.0051, 0.3847, 0.5486], ["O", 0.1396, 0.9359, 0.6554], ["O", 0.0161, 0.2824, 0.9476], ["O", 0.5253, 0.2516, 0.5193], ["O", 0.2105, 0.63, 0.884], ["Ga", 0.5623, 0.8097, 0.9066], ["Ga", 0.3209, 0.7271, 0.8466], ["O", 0.7391, 0.4587, 0.5327], ["Ga", 0.4483, 0.2572, 0.9127], ["O", 0.9711, 0.8098, 0.8788], ["O", 0.7368, 0.6471, 0.8289], ["O", 0.7852, 0.408, 0.9638], ["Ga", 0.6903, 0.2974, 0.5183], ["O", 0.3684, 0.0429, 0.5513], ["O", 0.9987, 0.9888, 0.4834], ["Ga", 0.7243, 0.8539, 0.5118], ["Ga", 0.0152, 0.9618, 0.5397], ["Ga", 0.3895, 0.3668, 0.5039], ["O", 0.7291, 0.1347, 0.8238], ["O", 0.5433, 0.4961, 0.8143], ["O", 0.1051, 0.3956, 0.7538], ["Ga", 0.5188, 0.5225, 0.8706], ["O", 0.2779, 0.5063, 0.8196], ["O", 0.2679, 0.6872, 0.6483], ["O", 0.2154, 0.5237, 0.5945], ["O", 0.7622, 0.9591, 0.9586], ["O", 0.1415, 0.7201, 0.8108], ["O", 0.2861, 0.2987, 0.551], ["O", 0.5835, 0.9665, 0.6873], ["O", 0.6231, 0.4152, 0.6844], ["O", 0.9088, 0.69, 0.7621], ["O", 0.9536, 0.8049, 0.9616], ["O", 0.9546, 0.263, 0.6323], ["O", 0.4838, 0.5559, 0.642], ["Ga", 0.9713, 0.0396, 0.7478], ["Ga", 0.6911, 0.0982, 0.7687], ["O", 0.4784, 0.4996, 0.4748], ["O", 0.4464, 0.9939, 0.4655], ["O", 0.8426, 0.0015, 0.8866], ["Al", 0.9011, 0.4965, 0.5225], ["Ga", 0.5125, 0.0216, 0.6369], ["Ga", 0.6843, 0.0627, 0.876], ["Ga", 0.5893, 0.6494, 0.7909], ["Ga", 0.3734, 0.6058, 0.5991], ["Ga", 0.7706, 0.7251, 0.7295], ["O", 0.254, 0.4668, 0.9511], ["O", 0.3693, 0.106, 0.7117], ["O", 0.8548, 0.3113, 0.8798], ["O", 0.8767, 0.3574, 0.7118], ["Ga", 0.173, 0.4266, 0.5495], ["O", 0.6234, 0.2451, 0.747], ["Ga", 0.3749, 0.6304, 0.5096], ["Ga", 0.1357, 0.5384, 0.7912], ["Ga", 0.5134, 0.901, 0.7347], ["O", 0.5585, 0.9607, 0.8839]]}, "structure_after_r2scan": {"lattice_angstrom": [[10.88, 0.0, 0.0], [0.0, 10.88, 0.0], [0.0, 0.0, 32.022]], "sites_fractional": [["Si", 0.0348, 0.0241, 0.4327], ["Si", 0.2406, 0.2323, 0.4226], ["Si", 0.0146, 0.5333, 0.4271], ["Si", 0.2418, 0.7213, 0.4267], ["Si", 0.5118, 0.0291, 0.4204], ["Si", 0.7307, 0.2266, 0.4245], ["Si", 0.5284, 0.5302, 0.4259], ["Si", 0.7295, 0.745, 0.4226], ["Si", 0.121, 0.3799, 0.386], ["Si", 0.3729, 0.1299, 0.3769], ["Si", 0.1337, 0.8771, 0.3877], ["Si", 0.378, 0.6205, 0.3814], ["Si", 0.6281, 0.3775, 0.3843], ["Si", 0.8828, 0.1197, 0.3865], ["Si", 0.6174, 0.8788, 0.3806], ["Si", 0.8757, 0.6347, 0.3823], ["Si", 0.9996, 0.251, 0.3421], ["Si", 0.2489, 0.9964, 0.3396], ["Si", 0.0054, 0.7572, 0.3414], ["Si", 0.2488, 0.4962, 0.3406], ["Si", 0.5034, 0.2569, 0.3393], ["Si", 0.7534, 0.001, 0.3411], ["Si", 0.4974, 0.75, 0.3391], ["Si", 0.753, 0.5023, 0.3409], ["Si", 0.125, 0.125, 0.2973], ["Si", 0.375, 0.375, 0.2973], ["Si", 0.125, 0.625, 0.2973], ["Si", 0.375, 0.875, 0.2973], ["Si", 0.625, 0.125, 0.2973], ["Si", 0.875, 0.375, 0.2973], ["Si", 0.625, 0.625, 0.2973], ["Si", 0.875, 0.875, 0.2973], ["Si", 0.0, 0.0, 0.2548], ["Si", 0.25, 0.25, 0.2548], ["Si", 0.0, 0.5, 0.2548], ["Si", 0.25, 0.75, 0.2548], ["Si", 0.5, 0.0, 0.2548], ["Si", 0.75, 0.25, 0.2548], ["Si", 0.5, 0.5, 0.2548], ["Si", 0.75, 0.75, 0.2548], ["Si", 0.125, 0.375, 0.2123], ["Si", 0.375, 0.125, 0.2123], ["Si", 0.125, 0.875, 0.2123], ["Si", 0.375, 0.625, 0.2123], ["Si", 0.625, 0.375, 0.2123], ["Si", 0.875, 0.125, 0.2123], ["Si", 0.625, 0.875, 0.2123], ["Si", 0.875, 0.625, 0.2123], ["Si", 0.0, 0.25, 0.1699], ["Si", 0.25, 0.0, 0.1699], ["Si", 0.0, 0.75, 0.1699], ["Si", 0.25, 0.5, 0.1699], ["Si", 0.5, 0.25, 0.1699], ["Si", 0.75, 0.0, 0.1699], ["Si", 0.5, 0.75, 0.1699], ["Si", 0.75, 0.5, 0.1699], ["Si", 0.125, 0.125, 0.1274], ["Si", 0.375, 0.375, 0.1274], ["Si", 0.125, 0.625, 0.1274], ["Si", 0.375, 0.875, 0.1274], ["Si", 0.625, 0.125, 0.1274], ["Si", 0.875, 0.375, 0.1274], ["Si", 0.625, 0.625, 0.1274], ["Si", 0.875, 0.875, 0.1274], ["Si", 0.9993, 0.9986, 0.0849], ["Si", 0.2518, 0.2503, 0.0836], ["Si", 0.9978, 0.4987, 0.0846], ["Si", 0.2521, 0.7507, 0.0833], ["Si", 0.4973, 0.9982, 0.0841], ["Si", 0.7553, 0.2478, 0.0856], ["Si", 0.4946, 0.5016, 0.0848], ["Si", 0.753, 0.7476, 0.0846], ["Si", 0.1245, 0.3775, 0.0415], ["Si", 0.3734, 0.1234, 0.0391], ["Si", 0.1205, 0.8739, 0.0415], ["Si", 0.3727, 0.6227, 0.0386], ["Si", 0.6259, 0.3737, 0.0465], ["Si", 0.8738, 0.1198, 0.041], ["Si", 0.6235, 0.8688, 0.0434], ["Si", 0.8743, 0.6199, 0.0403], ["Si", 0.0222, 0.2271, 0.0017], ["Si", 0.2262, 0.0141, 0.9985], ["Si", 0.0104, 0.7346, 0.9984], ["Si", 0.2175, 0.5257, 0.997], ["Si", 0.5286, 0.2342, 0.0033], ["Si", 0.7225, 0.0147, 0.0015], ["Si", 0.5307, 0.7193, 0.9996], ["Si", 0.7297, 0.5029, 0.0007], ["O", 0.5054, 0.3118, 0.9588], ["O", 0.6111, 0.7386, 0.5196], ["Ga", 0.8546, 0.6446, 0.6011], ["O", 0.7135, 0.7566, 0.9097], ["Ga", 0.9346, 0.397, 0.9156], ["O", 0.3087, 0.3937, 0.679], ["O", 0.3561, 0.7377, 0.5568], ["Ga", 0.2878, 0.8887, 0.5652], ["O", 0.8167, 0.494, 0.6329], ["O", 0.9793, 0.7138, 0.6338], ["O", 0.5883, 0.2104, 0.8928], ["O", 0.0589, 0.118, 0.5613], ["Ga", 0.4773, 0.0823, 0.5111], ["O", 0.415, 0.1829, 0.61], ["O", 0.7945, 0.8056, 0.68], ["O", 0.0843, 0.0606, 0.8897], ["O", 0.1821, 0.1835, 0.6308], ["O", 0.9134, 0.6304, 0.5499], ["Ga", 0.3024, 0.7033, 0.7523], ["O", 0.0093, 0.8897, 0.7254], ["Ga", 0.7365, 0.9734, 0.6715], ["Ga", 0.8308, 0.5681, 0.7956], ["O", 0.3671, 0.9261, 0.6211], ["O", 0.8412, 0.9336, 0.5494], ["O", 0.2886, 0.1637, 0.9085], ["O", 0.0566, 0.4758, 0.6614], ["Ga", 0.8199, 0.2669, 0.8249], ["Ga", 0.1196, 0.208, 0.917], ["O", 0.6831, 0.6513, 0.5987], ["Ga", 0.3841, 0.4386, 0.784], ["O", 0.1134, 0.63, 0.9845], ["Ga", 0.4458, 0.4941, 0.6887], ["O", 0.925, 0.1935, 0.7845], ["O", 0.897, 0.0038, 0.6497], ["O", 0.6585, 0.0453, 0.622], ["O", 0.1758, 0.6036, 0.7308], ["O", 0.4077, 0.729, 0.7978], ["Al", 0.8394, 0.8596, 0.923], ["O", 0.3442, 0.8356, 0.7169], ["Ga", 0.6759, 0.3359, 0.9196], ["Ga", 0.0237, 0.8045, 0.7747], ["O", 0.0999, 0.3676, 0.8925], ["O", 0.7836, 0.2122, 0.5575], ["O", 0.3292, 0.273, 0.4599], ["Ga", 0.625, 0.5947, 0.5446], ["O", 0.0245, 0.1572, 0.712], ["Ga", 0.9732, 0.9686, 0.858], ["O", 0.265, 0.9471, 0.9556], ["O", 0.7732, 0.2753, 0.47], ["Ga", 0.6479, 0.5315, 0.6382], ["O", 0.514, 0.0397, 0.7645], ["O", 0.4209, 0.5622, 0.7398], ["O", 0.6992, 0.5718, 0.7472], ["Ga", 0.2593, 0.1601, 0.5764], ["Al", 0.9703, 0.2865, 0.7422], ["O", 0.259, 0.5015, 0.5052], ["Ga", 0.7082, 0.3987, 0.7334], ["O", 0.1372, 0.1336, 0.4385], ["O", 0.3195, 0.7456, 0.469], ["Ga", 0.46, 0.1883, 0.7399], ["Ga", 0.1661, 0.454, 0.7046], ["Ga", 0.0252, 0.655, 0.8725], ["O", 0.4821, 0.7859, 0.9581], ["O", 0.63, 0.6087, 0.9857], ["O", 0.4657, 0.535, 0.5533], ["Ga", 0.9494, 0.2412, 0.5714], ["O", 0.1242, 0.632, 0.4367], ["O", 0.1305, 0.1301, 0.9824], ["O", 0.9485, 0.4969, 0.4703], ["O", 0.6324, 0.487, 0.8962], ["O", 0.6228, 0.1246, 0.4333], ["O", 0.3745, 0.4018, 0.884], ["Ga", 0.3242, 0.2385, 0.655], ["O", 0.6219, 0.0067, 0.5294], ["Ga", 0.0386, 0.1095, 0.6538], ["Ga", 0.7462, 0.6105, 0.8856], ["O", 0.1258, 0.8688, 0.5591], ["Ga", 0.7325, 0.0526, 0.5706], ["Ga", 0.116, 0.6153, 0.6304], ["Ga", 0.9725, 0.8573, 0.6681], ["Ga", 0.2694, 0.8595, 0.6626], ["Al", 0.9164, 0.3898, 0.6566], ["O", 0.2585, 0.8848, 0.8602], ["O", 0.4512, 0.6807, 0.8777], ["O", 0.6352, 0.6326, 0.4354], ["Al", 0.2286, 0.4707, 0.8992], ["O", 0.6122, 0.7886, 0.755], ["O", 0.7817, 0.0258, 0.7313], ["O", 0.3548, 0.2916, 0.7627], ["O", 0.628, 0.1287, 0.9889], ["O", 0.8003, 0.3995, 0.7891], ["O", 0.7825, 0.8243, 0.4613], ["O", 0.988, 0.5643, 0.8223], ["Ga", 0.2466, 0.989, 0.9017], ["O", 0.9056, 0.5608, 0.9014], ["O", 0.9832, 0.9529, 0.8011], ["O", 0.997, 0.3912, 0.5477], ["O", 0.1231, 0.9412, 0.6565], ["O", 0.9869, 0.2706, 0.9524], ["O", 0.5199, 0.2536, 0.517], ["O", 0.1896, 0.6228, 0.8811], ["Ga", 0.546, 0.8058, 0.9069], ["Ga", 0.3051, 0.7318, 0.8471], ["O", 0.7313, 0.4618, 0.5299], ["Ga", 0.4277, 0.2555, 0.9108], ["O", 0.9566, 0.8067, 0.8768], ["O", 0.7131, 0.6422, 0.8291], ["O", 0.7786, 0.4156, 0.9592], ["Ga", 0.6855, 0.298, 0.5172], ["O", 0.3366, 0.0409, 0.5436], ["O", 0.9967, 0.9787, 0.4785], ["Ga", 0.7176, 0.8633, 0.5116], ["Ga", 0.0133, 0.968, 0.5351], ["Ga", 0.3825, 0.3681, 0.5027], ["O", 0.7095, 0.1346, 0.8226], ["O", 0.522, 0.4925, 0.8124], ["O", 0.0836, 0.3967, 0.7515], ["Ga", 0.4893, 0.5183, 0.8685], ["O", 0.26, 0.502, 0.8142], ["O", 0.257, 0.6965, 0.6452], ["O", 0.2076, 0.532, 0.5915], ["O", 0.7615, 0.9554, 0.9584], ["O", 0.1639, 0.7313, 0.7947], ["O", 0.2689, 0.3034, 0.5475], ["O", 0.5679, 0.9453, 0.6825], ["O", 0.6066, 0.4316, 0.6842], ["O", 0.8905, 0.7019, 0.7632], ["O", 0.9474, 0.7933, 0.9579], ["O", 0.9446, 0.253, 0.6297], ["O", 0.4771, 0.5738, 0.6393], ["Ga", 0.9488, 0.0394, 0.7496], ["Ga", 0.6759, 0.0996, 0.7678], ["O", 0.4752, 0.4997, 0.4732], ["O", 0.4466, 0.9958, 0.4643], ["O", 0.8223, 0.9933, 0.8839], ["Al", 0.8937, 0.4991, 0.5205], ["Ga", 0.4879, 0.0428, 0.6388], ["Ga", 0.6653, 0.0583, 0.8743], ["Ga", 0.567, 0.6487, 0.7888], ["Ga", 0.365, 0.6144, 0.5969], ["Ga", 0.7555, 0.7329, 0.729], ["O", 0.2553, 0.4645, 0.9529], ["O", 0.4087, 0.1319, 0.6888], ["O", 0.8241, 0.3091, 0.8816], ["O", 0.861, 0.3574, 0.7078], ["Ga", 0.1636, 0.4357, 0.5462], ["O", 0.6237, 0.2512, 0.7448], ["Ga", 0.3719, 0.634, 0.5076], ["Ga", 0.1211, 0.5427, 0.7868], ["Ga", 0.4992, 0.8984, 0.732], ["O", 0.5413, 0.9522, 0.8809]]}, "definitions": "The barrier for holes is the channel's valence edge less the insulator's, and that for electrons is the insulator's conduction edge less the channel's. By our own rule, the glass's valence edge passes over one filled level for every 20 anions, which in oxides usually puts it 0.2 to 0.7 eV under the highest, and with nitrogen can put it further. Its conduction edge passes over up to as many empty levels that are spread over fewer than ten atoms.", "notes_on_the_results": {"why_null": "Most of this design's stacks have no gap, so charge can cross their interfaces and pin the line-up. The mean barriers are left null, as are those of each stack with no gap."}, "run_times": ["r²SCAN and HSE06 on the channel's crystal in our DFT code (8 atoms): 26 s on 16 vCPUs (Intel Xeon).", "melt, quench and vibrations of the glass with PET-MAD, 6 runs (125 atoms): 2,692 to 2,818 s each on 4 vCPUs (AMD EPYC).", "r²SCAN relaxation of the glass in our DFT code, 6 runs (125 atoms): 127 to 565 s each on 16 vCPUs (AMD EPYC, Intel Xeon).", "levels of the glass in our DFT code, once with HSE06 and twice with dielectric-dependent PBE0, 6 runs (125 atoms): 370 to 1,237 s each on 16 vCPUs (AMD EPYC, Intel Xeon).", "melt and quench of the insulator on the channel with PET-MAD, 10 runs (239 atoms): 941 to 1,585 s each on 16 vCPUs (AMD EPYC).", "r²SCAN relaxation of the stack in our DFT code, 10 runs (239 atoms): 124 to 286 s each on 16 vCPUs (AMD EPYC, Intel Xeon)."]}